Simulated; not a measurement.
{"material": "amorphous SiO₂/largely crystalline HfO₂ with an oxide layer of 75% Ga and 25% W", "family": "dipole layers between amorphous silica and largely crystalline hafnia", "design": {"dopant": "W", "codopant": "Ga", "share": 75}, "added_cations_1e14_per_cm2": {"Ga": 5.44, "W": 1.81}, "method": "Learned potentials made this structure. NEP89 quenched the two films, and PET-MAD relaxed them, and then, with every mass set to 25 u, melted the middle of the stack at 5000 K, held it at 3200 K for 4.5 ps, cooled it to 1400 K in 9 ps and then to 100 K, and relaxed it. r²SCAN at 500 eV (PAW, Γ point, dipole correction) then relaxed it for up to 12 steps, towards 0.12 eV/Å. Atoms tagged 0 stayed where the potentials put them, and those tagged 2 moved as one body. The undoped stacks' and crystalline oxides' values were calculated beforehand in the DFT code, with the same PAW files. A threshold shift is the vacuum step of a blank, which is the same stack with a layer of HfO₂, less this stack's.", "check_against_measurements": "This method missed its check: for six elements, differences between mean shifts were 0.32 V off, where 0.25 was allowed and predicting no change gives 0.44. That supports a large change's direction, and not its size. The other quantities are unchecked. No measured shift was compared for Ga. No measured shift was compared for W.", "limits": "There is no silicon channel, gate metal or fixed charge, and the layer was put at the interface by hand. The potentials have no explicit long-range electrostatics. PET-MAD's energies favour large dipoles more than r²SCAN's do, so it probably exaggerates differences between layers. The slab's free faces can set its gap. The melt's height is fixed by an assumed volume for each oxide, which the added thickness mostly repeats.", "note": "This is one small glass. Its step scatters from glass to glass by 0.6 to 1.2 V, depending on the layer, so only the mean of many is a prediction. A state's shares are as the DFT code divides it among the atoms, and another division would give other shares.", "zero_of_the_shifts": "The blank only adds HfO₂ to HfO₂, which should shift nothing, yet its vacuum step lies 0.26 ± 0.05 V from that of the stack with no layer, for an unknown cause. So the zero of these shifts is unsure by about that much, and those from the blank were mostly more negative than the measured ones.", "threshold_shift_of_all_cells_V": {"mean": 0.185, "standard_error": 0.071, "cells": 127, "mean_from_the_stack_with_no_layer": 0.453}, "r2SCAN": {"vacuum_step_hafnia_less_silica_eV": -3.313, "slab_gap_eV": 2.791, "highest_filled_state_shares": {"O": 0.96, "Si": 0.04, "Hf": 0.0, "W": 0.0, "Ga": 0.01}, "lowest_empty_state_shares": {"O": 0.38, "Si": 0.0, "Hf": 0.04, "W": 0.55, "Ga": 0.02}, "threshold_shift_V": 1.669, "largest_force_left_eV_per_angstrom": 0.202, "dopants": {"Ga": {"effective_coordination_number": 3.8, "oxygen_bond_angstrom": 1.835, "share_of_its_oxygens_on_Si": 0.2, "share_of_its_oxygens_on_Hf": 0.5}, "W": {"effective_coordination_number": 3.92, "oxygen_bond_angstrom": 1.798, "share_of_its_oxygens_on_Si": 0.0, "share_of_its_oxygens_on_Hf": 0.33}}, "Si_O_Si_bridges": 46, "oxygens_on_one_Si": 4, "O_O_bonds": 0}, "structure_from_the_learned_potentials": {"cell_angstrom": [10.5, 10.5, 29.0], "elements": "O Si Si O O Si Si O O Si O O Si O O O O O Si O O O O O O O O O Si O O Si O O O Si Si O O O Si O O O Si O O Si O O Si Si Si O Si O O O O Si O O Si Si Si O Si Si O O O O O O Hf O Hf Hf O O O O Hf Hf O Hf O O O O O O Hf Hf O O Hf Hf O O Hf O O Hf Hf O O O O Hf Hf O O Hf O O Hf O O O O O Hf O O Hf O Hf O Hf O O O O Hf O O O Hf O O O O Hf W Ga O O O O O O O W Ga O Ga O O O O Ga O Ga O O Ga", "tags": "01110100000101101000111101010101000000001111011110100011100101011101100111221122212122111222121122112212222111121121112212121211122222121122112111111111111111111111111", "positions_angstrom": [[0.079, 10.281, 7.603], [8.438, 2.999, 11.434], [7.112, 5.589, 10.699], [0.928, 3.556, 9.739], [1.404, 2.57, 7.399], [6.931, 3.2, 9.04], [5.028, 10.358, 6.968], [2.867, 2.865, 5.289], [10.083, 4.404, 7.623], [9.795, 4.608, 6.012], [2.537, 8.238, 8.372], [8.324, 2.812, 9.803], [1.362, 2.436, 5.778], [9.128, 8.876, 11.491], [4.454, 0.327, 10.849], [9.0, 10.304, 5.444], [7.865, 6.949, 10.262], [5.268, 10.115, 8.547], [1.043, 3.939, 8.199], [8.203, 4.44, 5.66], [8.634, 9.103, 8.951], [5.75, 6.09, 11.447], [1.814, 2.011, 11.839], [0.848, 9.058, 10.119], [4.459, 1.349, 6.664], [0.271, 0.108, 12.454], [0.972, 0.906, 5.388], [4.593, 8.15, 10.139], [0.024, 10.211, 5.966], [2.057, 4.588, 11.756], [4.045, 9.175, 6.435], [4.615, 1.963, 10.737], [6.815, 3.069, 7.443], [0.403, 8.743, 5.444], [2.076, 5.134, 7.804], [9.358, 0.05, 8.656], [3.682, 5.298, 8.026], [0.218, 3.483, 5.251], [10.279, 6.094, 5.562], [7.656, 1.917, 5.325], [4.401, 6.669, 10.747], [0.806, 6.651, 12.856], [8.012, 4.596, 11.618], [3.374, 2.776, 10.053], [0.621, 7.326, 6.185], [3.956, 5.595, 9.599], [7.514, 1.963, 12.225], [5.224, 9.631, 10.075], [6.704, 9.401, 10.693], [2.228, 7.192, 5.974], [10.331, 9.872, 11.09], [4.264, 2.882, 6.135], [7.805, 0.562, 6.189], [8.265, 0.832, 7.734], [0.484, 1.721, 12.686], [5.822, 2.242, 9.696], [6.688, 4.779, 9.362], [6.435, 10.212, 6.185], [4.238, 3.925, 7.393], [1.754, 6.175, 11.662], [4.31, 6.599, 7.273], [1.19, 6.565, 10.159], [3.308, 7.849, 6.983], [2.06, 3.257, 10.859], [1.139, 7.809, 9.093], [9.831, 0.596, 10.089], [7.058, 3.302, 5.873], [8.027, 8.545, 10.351], [3.232, 6.838, 11.846], [5.545, 3.432, 5.256], [0.199, 7.421, 7.769], [9.909, 2.768, 12.068], [1.866, 5.82, 17.963], [3.543, 4.306, 15.972], [4.18, 3.796, 22.223], [0.298, 3.799, 23.698], [5.59, 9.151, 19.693], [3.132, 7.332, 18.46], [5.595, 5.551, 21.74], [3.065, 5.546, 21.935], [2.74, 0.295, 23.746], [8.254, 7.483, 16.39], [6.843, 2.045, 23.324], [0.646, 5.514, 19.614], [8.317, 5.546, 21.936], [6.844, 9.044, 23.324], [1.689, 0.38, 19.396], [0.15, 7.98, 15.359], [4.595, 5.945, 17.989], [7.989, 7.294, 23.747], [5.548, 3.799, 23.695], [5.592, 2.049, 21.738], [1.849, 4.096, 16.844], [1.594, 9.044, 23.325], [4.281, 9.104, 18.145], [9.711, 3.795, 20.127], [1.594, 5.545, 23.326], [4.181, 7.296, 22.225], [2.431, 10.228, 15.858], [6.964, 3.627, 19.852], [1.594, 2.045, 23.324], [0.298, 0.299, 23.697], [0.682, 1.993, 14.252], [9.431, 3.796, 22.224], [9.43, 7.298, 22.224], [0.298, 7.3, 23.7], [0.343, 2.05, 21.74], [1.579, 3.686, 19.11], [9.676, 2.101, 18.177], [8.472, 7.096, 18.388], [5.67, 5.425, 19.608], [3.066, 9.045, 21.936], [1.696, 8.838, 17.886], [8.38, 3.808, 18.433], [7.99, 0.295, 23.746], [0.69, 4.903, 15.53], [8.519, 0.428, 18.364], [1.712, 7.348, 19.954], [2.739, 7.293, 23.748], [3.066, 2.048, 21.934], [7.195, 5.498, 18.285], [8.316, 9.046, 21.935], [3.022, 0.238, 17.859], [2.74, 3.795, 23.749], [9.71, 7.274, 20.06], [9.43, 0.297, 22.222], [4.486, 3.759, 20.0], [5.632, 2.048, 19.557], [9.712, 0.274, 20.083], [4.179, 0.297, 22.223], [5.548, 0.3, 23.696], [0.345, 5.55, 21.741], [8.316, 2.047, 21.934], [5.547, 7.299, 23.699], [0.483, 9.01, 19.6], [0.344, 9.049, 21.74], [3.198, 7.354, 16.197], [4.389, 0.401, 20.118], [6.845, 5.545, 23.325], [5.595, 9.049, 21.741], [4.445, 7.28, 20.122], [6.924, 0.222, 19.554], [7.99, 3.795, 23.748], [0.564, 2.09, 19.644], [8.888, 9.11, 15.753], [6.122, 2.256, 13.321], [7.149, 2.1, 17.826], [5.8, 1.312, 14.797], [6.927, 7.723, 19.437], [8.772, 5.964, 14.149], [9.406, 9.031, 18.206], [8.342, 9.24, 14.17], [1.809, 1.957, 17.064], [7.435, 5.165, 15.022], [4.339, 5.898, 16.122], [6.0, 6.2, 15.429], [6.176, 1.214, 16.475], [4.723, 1.353, 17.7], [10.065, 0.02, 16.14], [7.489, 10.177, 16.679], [6.689, 3.98, 13.988], [1.064, 0.997, 15.649], [4.758, 2.57, 12.211], [0.116, 6.223, 14.448], [9.725, 5.447, 18.189], [8.138, 4.166, 16.298], [1.792, 8.489, 15.988]]}, "structure_after_r2SCAN": {"cell_angstrom": [10.5, 10.5, 29.0], "elements": "O Si Si O O Si Si O O Si O O Si O O O O O Si O O O O O O O O O Si O O Si O O O Si Si O O O Si O O O Si O O Si O O Si Si Si O Si O O O O Si O O Si Si Si O Si Si O O O O O O Hf O Hf Hf O O O O Hf Hf O Hf O O O O O O Hf Hf O O Hf Hf O O Hf O O Hf Hf O O O O Hf Hf O O Hf O O Hf O O O O O Hf O O Hf O Hf O Hf O O O O Hf O O O Hf O O O O Hf W Ga O O O O O O O W Ga O Ga O O O O Ga O Ga O O Ga", "tags": "01110100000101101000111101010101000000001111011110100011100101011101100111221122212122111222121122112212222111121121112212121211122222121122112111111111111111111111111", "positions_angstrom": [[0.079, 10.281, 7.603], [8.4, 3.038, 11.448], [7.073, 5.619, 10.706], [0.901, 3.579, 9.741], [1.404, 2.57, 7.399], [6.915, 3.228, 9.033], [5.028, 10.358, 6.968], [2.867, 2.865, 5.289], [10.083, 4.404, 7.623], [9.795, 4.608, 6.012], [2.537, 8.238, 8.372], [8.286, 2.832, 9.829], [1.362, 2.436, 5.778], [9.125, 8.911, 11.514], [4.451, 0.359, 10.846], [9.0, 10.304, 5.444], [7.852, 6.972, 10.308], [5.268, 10.115, 8.547], [1.043, 3.939, 8.199], [8.203, 4.44, 5.66], [8.642, 9.105, 8.975], [5.711, 6.11, 11.461], [1.805, 2.019, 11.797], [0.851, 9.062, 10.138], [4.459, 1.349, 6.664], [0.246, 0.16, 12.463], [0.972, 0.906, 5.388], [4.566, 8.184, 10.178], [0.024, 10.211, 5.966], [2.045, 4.594, 11.759], [4.045, 9.175, 6.435], [4.585, 1.991, 10.692], [6.815, 3.069, 7.443], [0.403, 8.743, 5.444], [2.076, 5.134, 7.804], [9.358, 0.05, 8.656], [3.682, 5.298, 8.026], [0.218, 3.483, 5.251], [10.279, 6.094, 5.562], [7.656, 1.917, 5.325], [4.362, 6.695, 10.754], [0.741, 6.632, 12.851], [7.95, 4.623, 11.647], [3.344, 2.792, 10.004], [0.621, 7.326, 6.185], [3.936, 5.618, 9.604], [7.511, 2.02, 12.315], [5.218, 9.654, 10.078], [6.698, 9.429, 10.702], [2.228, 7.192, 5.974], [10.334, 9.897, 11.093], [4.264, 2.882, 6.135], [7.805, 0.562, 6.189], [8.265, 0.832, 7.734], [0.468, 1.779, 12.64], [5.807, 2.265, 9.681], [6.673, 4.808, 9.361], [6.435, 10.212, 6.185], [4.238, 3.925, 7.393], [1.712, 6.176, 11.655], [4.31, 6.599, 7.273], [1.165, 6.572, 10.156], [3.308, 7.849, 6.983], [2.049, 3.279, 10.834], [1.133, 7.819, 9.088], [9.835, 0.609, 10.086], [7.058, 3.302, 5.873], [8.022, 8.568, 10.375], [3.183, 6.854, 11.852], [5.545, 3.432, 5.256], [0.199, 7.421, 7.769], [9.89, 2.819, 12.034], [1.598, 5.836, 17.987], [3.244, 4.351, 16.007], [3.848, 3.863, 22.235], [-0.034, 3.866, 23.71], [5.231, 9.278, 19.691], [2.848, 7.384, 18.418], [5.263, 5.618, 21.752], [2.734, 5.613, 21.947], [2.408, 0.362, 23.758], [8.017, 7.574, 16.335], [6.511, 2.112, 23.336], [0.325, 5.586, 19.596], [7.985, 5.613, 21.948], [6.512, 9.112, 23.336], [1.33, 0.448, 19.392], [-0.104, 8.017, 15.294], [4.342, 5.991, 17.941], [7.657, 7.361, 23.759], [5.217, 3.866, 23.708], [5.261, 2.116, 21.75], [1.524, 4.147, 16.818], [1.263, 9.11, 23.337], [3.952, 9.172, 18.151], [9.343, 3.872, 20.142], [1.262, 5.612, 23.338], [3.849, 7.363, 22.237], [2.224, 10.277, 15.859], [6.544, 3.689, 19.83], [1.262, 2.112, 23.336], [-0.034, 0.366, 23.709], [0.68, 2.144, 14.195], [9.1, 3.863, 22.236], [9.098, 7.364, 22.236], [-0.034, 7.367, 23.712], [0.012, 2.117, 21.752], [1.199, 3.728, 19.132], [9.25, 2.114, 18.23], [8.234, 7.274, 18.322], [5.239, 5.404, 19.648], [2.735, 9.112, 21.948], [1.421, 8.894, 17.866], [8.022, 3.923, 18.479], [7.658, 0.362, 23.758], [0.381, 4.976, 15.524], [8.081, 0.426, 18.487], [1.439, 7.416, 19.94], [2.407, 7.36, 23.76], [2.734, 2.115, 21.946], [6.964, 5.779, 18.724], [7.984, 9.114, 21.948], [2.692, 0.297, 17.858], [2.408, 3.862, 23.761], [9.397, 7.389, 20.05], [9.098, 0.364, 22.234], [4.06, 3.793, 20.038], [5.25, 2.1, 19.521], [9.362, 0.303, 20.127], [3.847, 0.364, 22.235], [5.216, 0.367, 23.708], [0.013, 5.617, 21.753], [7.984, 2.114, 21.946], [5.216, 7.366, 23.711], [0.208, 9.101, 19.583], [0.013, 9.116, 21.752], [2.889, 7.402, 16.205], [3.991, 0.48, 20.102], [6.513, 5.612, 23.337], [5.263, 9.116, 21.753], [4.256, 7.348, 20.094], [6.526, 0.452, 19.732], [7.658, 3.862, 23.76], [0.179, 2.14, 19.638], [8.647, 9.225, 15.675], [6.038, 2.314, 13.288], [6.784, 2.189, 17.851], [5.585, 1.41, 14.764], [6.83, 8.49, 18.982], [8.531, 6.058, 14.125], [9.269, 9.195, 18.106], [8.022, 9.301, 14.121], [1.489, 2.009, 17.069], [7.144, 5.347, 14.999], [4.032, 5.96, 16.06], [5.659, 6.349, 15.315], [5.909, 1.313, 16.446], [4.41, 1.384, 17.662], [9.901, 0.058, 15.826], [7.311, 10.336, 16.631], [6.505, 4.061, 14.022], [0.906, 1.07, 15.557], [4.716, 2.646, 12.15], [-0.112, 6.29, 14.379], [9.436, 5.517, 18.17], [7.656, 4.462, 16.453], [1.508, 8.568, 15.945]]}, "run_times": ["melt and quench of 2 cells with the learned potential PET-MAD, 64 runs (167 atoms): 2,090 to 6,713 s each on 4 vCPUs (AMD EPYC, Intel Xeon).", "r²SCAN relaxation, 127 runs (167 atoms): 114 to 1,337 s each on 16 vCPUs (AMD EPYC, Intel Xeon).", "HSE06 single point, 4 runs (167 atoms): 432 to 1,443 s each on 16 vCPUs (AMD EPYC, Intel Xeon)."]}